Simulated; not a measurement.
{"formula": "SbOCl", "space_group": "C2/m", "property": "band gap", "method": {"name": "HSE06, without phonons or spin–orbit coupling, but for the values that name the coupling", "program": "dft", "known_error": "In our tests on 31 oxides and halides of Zn, Cd, Ga, In, Ge, Sn or Sb, HSE06's gap was nearly always narrower than the measured one, by 0.55 eV on average."}, "notes": ["HSE06's band edges were sought on its k-mesh, at points where the ground state's bands lie at or near their edges, and where its own levels pointed to a narrower gap. So a place that symmetry doesn't fix is usually taken from those bands, and is only rough.", "The change that spin–orbit coupling makes to the gap is from HSE06 made self-consistent with it.", "Coordinates of k are in the reciprocal axes of the conventional cell."], "values": {"band_gap_eV": 3.94, "gap_type": "indirect", "valence_top_at": "zone-boundary point k = (1, 0, −0.5)", "conduction_bottom_at": "near k = (0, 0.57, 0)", "least_direct_gap_eV": 4.02, "least_direct_gap_at": "zone-boundary point k = (1, 0, 0)", "band_gap_with_spin_orbit_eV": 3.9, "least_direct_gap_with_spin_orbit_eV": 3.99}, "structure": {"cell": {"a": 10.525, "b": 4.112, "c": 7.404, "beta": 115.35}, "sites": [["Sb", "4i", 0.2122, 0, 0.3046], ["O", "4i", 0.2876, 0, 0.6029], ["Cl", "4i", 0.0367, 0, 0.7743]], "relaxed_in": "r²SCAN+rVV10", "starting_structure": "a calculated one from the Alexandria database"}, "ground_state": {"method": "r²SCAN+rVV10", "program": "dft", "energy_above_hull_meV_per_atom": 53, "band_gap_eV": 3.29, "band_gap_with_spin_orbit_eV": 3.26, "magnetic_order": "none"}, "notes_on_the_results": {"notes": ["The remaining notes are on the crystal's structure and ground state.", "The crystal lies 53 meV per atom above another structure of this formula, one from the Materials Project in space group P2_1/c, whose strongest bonds, judged by their lengths, form a three-dimensional network."]}, "run_times": {"this_property": ["HSE06 single point with band energies, 2 runs (6 atoms): 7 s (30 k-points, bands at 3 k-points) and 9 s (36 k-points, bands at 5 k-points) on 16 vCPUs (Intel Xeon).", "HSE06+SOC single point with band energies (6 atoms, 30 k-points, bands at 3 k-points): 36 s on 16 vCPUs (Intel Xeon).", "Together these used 14 vCPU-minutes."]}}